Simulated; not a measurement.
{"material": "amorphous Si₇₀Ca₃₀ oxide", "nominal_atomic_percent": {"Ca": 11.11, "O": 62.96, "Si": 25.93}, "how_its_cells_were_made": "The learned potential PET-MAD-S 1.6 cooled 6 melts of about 100 atoms (starting temperature 3900 to 4500 K) at 85 to 98 K/ps, with its pressure corrected to DFT's, to 45% of their starting temperature, and then to 300 K in a few ps. VASP, in r²SCAN+rVV10 without spin, then relaxed each glass's atoms and volume at 0 K. Springs kept the hot anions from pairing. So fast a quench leaves more disorder than a real glass has, and the composition may really crystallise or unmix.", "cell": "Number 5 of 6. One cell's values scatter about the glass's.", "atoms_in_the_cell": {"Ca": 11, "O": 63, "Si": 26}, "structure": {"method": "A learned potential's quench, last relaxed in r²SCAN+rVV10 by our DFT code.", "cubic_cell_side_angstrom": 11.336, "positions_angstrom": {"Ca": [[10.38, 6.16, 3.74], [5.12, 3.46, 3.07], [4.79, 11.12, 8.8], [3.8, 11.08, 2.51], [6.33, 6.52, 0.36], [8.32, 1.68, 10.04], [2.92, 8.31, 10.55], [5.92, 7.67, 8.53], [8.07, 3.06, 5.28], [6.23, 11.21, 4.95], [7.45, 8.83, 2.49]], "O": [[7.88, 2.49, 7.72], [2.34, 9.89, 1.24], [4.46, 4.31, 9.5], [11.02, 3.55, 11.1], [5.05, 6.83, 5.15], [9.65, 9.62, 0.08], [6.7, 0.04, 10.42], [9.41, 7.53, 1.88], [9.32, 4.77, 9.4], [6.71, 9.05, 4.57], [9.78, 7.09, 10.56], [2.72, 4.93, 7.59], [0.96, 8.67, 3.26], [1.48, 9.18, 9.0], [7.57, 9.39, 9.07], [9.26, 7.04, 7.96], [5.13, 9.31, 9.93], [10.34, 0.92, 0.12], [7.72, 1.33, 3.84], [0.9, 3.4, 6.55], [4.07, 7.12, 0.7], [3.72, 4.58, 5.07], [3.96, 6.82, 9.0], [0.36, 2.33, 2.04], [3.98, 10.74, 4.75], [6.87, 11.33, 7.42], [3.99, 1.99, 10.59], [10.44, 2.35, 8.91], [3.52, 8.13, 3.18], [1.77, 6.45, 4.33], [8.52, 11.29, 1.72], [6.46, 3.0, 10.57], [8.58, 2.95, 0.58], [1.64, 4.1, 3.42], [2.42, 8.7, 5.52], [7.03, 8.79, 0.31], [1.47, 1.69, 11.19], [8.79, 9.43, 6.79], [9.45, 7.27, 5.28], [2.63, 0.14, 9.49], [9.29, 0.12, 8.39], [0.53, 0.24, 7.93], [10.22, 3.85, 4.81], [0.82, 1.89, 4.48], [5.93, 7.18, 2.5], [3.75, 5.55, 2.76], [2.96, 10.6, 7.24], [6.11, 10.95, 2.63], [6.33, 4.48, 4.8], [2.17, 2.61, 8.75], [7.32, 6.41, 9.69], [6.35, 4.49, 1.43], [5.36, 1.97, 8.44], [3.02, 1.92, 2.82], [0.37, 8.2, 0.73], [4.93, 9.02, 6.53], [10.29, 1.66, 6.33], [0.51, 4.62, 8.85], [11.14, 10.55, 1.97], [6.41, 1.95, 1.66], [5.23, 5.27, 7.21], [5.99, 1.9, 5.88], [7.09, 7.48, 6.6]], "Si": [[10.62, 3.87, 9.57], [5.97, 8.09, 5.56], [6.57, 1.72, 7.33], [1.74, 10.58, 8.39], [1.58, 3.87, 7.91], [10.5, 1.1, 7.84], [8.16, 10.38, 7.93], [8.89, 6.36, 9.4], [5.18, 5.25, 5.57], [0.05, 2.15, 0.49], [4.05, 5.39, 8.35], [9.91, 10.93, 0.99], [7.06, 3.22, 0.79], [0.94, 9.36, 1.76], [2.19, 8.03, 4.08], [10.06, 8.05, 0.49], [4.37, 7.04, 2.26], [8.75, 7.77, 6.6], [2.5, 1.67, 10.01], [5.09, 2.88, 9.78], [7.25, 0.75, 2.43], [6.64, 9.77, 10.48], [3.54, 9.79, 5.94], [2.71, 5.17, 3.94], [11.2, 2.76, 5.47], [1.55, 2.47, 3.15]]}}, "density": {"method": "The volume that VASP's r²SCAN+rVV10 gave after the learned potential's quench.", "known_error": "It was 4% from the measured density (root mean square) in 45 oxide glasses and dense films.", "g_per_cm3": 2.48}, "thermal_conductivity": {"method": "Calculated by the harmonic theory of Allen and Feldman, in r²SCAN+rVV10 without spin, by our plane-wave PAW DFT code. That relaxed the cell's atoms again at its volume, to 0.003 eV/Å, and found its force constants by perturbation theory, at 500 eV and Γ. They were interpolated to 4×4×4 wavevectors, with the long-ranged forces of the Born charges. A mode's diffusivity sums its couplings to the others by the heat flux, and we gave that sum's delta function a Gaussian's standard deviation of 1.4 meV, which is four spacings of the lower half of the modes. The modes have Bose–Einstein statistics, and the structure is frozen at every temperature. Anharmonicity, the long free paths of sound waves, any electrons' heat and a film's interfaces are left out.", "known_error": "It usually reads low, and it failed its check on films. For about 55 bulk oxide glasses at room temperature, it gave a median 0.8 of the measured value, and 0.65 to 1.1 for eight in ten. About a quarter of those were measured as diffusivities, which we multiplied by our own heat capacities. For 19 oxide and nitride films the median was 0.8 too, but that range was 0.5 to 1.6, and it predicted the changes between one laboratory's films no better than assuming none. In–Zn and In–Ga–Zn oxides read 0.45 to 0.75, and no oxide of Hf or Zr could be checked. Other temperatures are nearly unchecked, and the cold values can be much lower still, as Si₃N₄'s was at 100 K.", "at_300_k_w_per_m_k": 0.797, "along_x_y_and_z_at_300_k_w_per_m_k": [0.787, 0.782, 0.822], "by_temperature_w_per_m_k": {"100 K": 0.415, "150 K": 0.568, "200 K": 0.671, "250 K": 0.744, "300 K": 0.797, "400 K": 0.869, "500 K": 0.914, "600 K": 0.943}}, "dielectric_response": {"method": "Perturbation theory in r²SCAN+rVV10 by our DFT code, on a shifted 2×2×2 mesh, with the ions' part from the harmonic modes at Γ. One soft mode can dominate that part in a cell.", "known_error": "These weren't themselves checked against measurements. In 356 oxide cells both constants were a median 2% above those of a method in VASP, whose static constant erred by about 25% against measured oxides. That one was 1.6 to 1.8 times too high for five of nine films with much La or Zr, and only 0.4 to 0.6 of the four highest measured constants, those of Nb₂O₅, SrTa₂O₆, LaLuO₃ and a bismuth borate.", "electronic_dielectric_constant": 2.4, "static_dielectric_constant": 6.67, "mean_born_charges_e": {"Ca": 2.29, "O": -1.69, "Si": 3.13}}, "run_times": ["r²SCAN+rVV10 relaxation, perturbation theory with a field and Allen–Feldman sums in our DFT code (100 atoms): 433 s on 16 vCPUs (AMD EPYC)."]}